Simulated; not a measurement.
{"formula": "Rb3IrO6", "space_group": "P4/mnc", "property": "relaxed structure and formation energy", "method": {"name": "r²SCAN", "program": "dft", "known_error": "On oxides and halides in our tests, it missed measured formation enthalpies by 0.07 eV per atom and volumes by 1% on average. Its competing phases and elements may have used any of our builds. Put on one zero, their energies agreed within 0.13 meV per atom in nine of ten, but about one magnetic run in fifty ended in another state."}, "notes": ["A learned potential took the relaxation's first steps, and DFT finished it. No distortion of lower symmetry was looked for, except any that an order of spins or orbitals brings, so the crystal may be unstable against one.", "The values with spin–orbit coupling rest on a further run, with no atom moved and the spins started along c. All the others leave it out.", "The hull is built from a list of measured and predicted phases of these elements, in the same method. Most of those were relaxed by a learned potential and then loosely by DFT, which in a few left the potential's cell as it was.", "In our tests the cohesive energies of 22 transition metals missed by 0.4 eV per atom on average, and a compound carries its elements' errors in proportion.", "A label such as Rb1 counts that element's sites, in the structure's order.", "The formation energy is relative to bcc Rb, fcc Ir and O₂ molecules.", "Our list of phases has no other structure of this formula, so none was compared.", "Where the moments lie on non-metals, the gap in r²SCAN can be far narrower than a hybrid functional's.", "r²SCAN can choose the wrong magnetic order, or give one to a crystal that really has none."], "values": {"formation_energy_eV_per_atom": -1.082, "energy_above_hull_meV_per_atom": 90, "cohesive_energy_eV_per_atom": 3.72, "band_gap_eV": 0.86, "gap_is_direct": false, "least_direct_gap_eV": 0.92, "density_g_per_cm3": 4.89, "volume_Å3_per_atom": 18.5, "magnetic_order": "antiferromagnetic", "kind_of_order_is_decided_in_this_method": true, "net_moment_μB_per_formula_unit": 0.0, "formation_energy_with_spin_orbit_eV_per_atom": -1.086, "band_gap_with_spin_orbit_eV": 0.82, "dimensions_of_bonding": 3, "is_polar": false, "nearest_neighbours_Å": {"Ir–O": 1.85, "Rb–O": 2.75}, "neighbours": {"Rb1": "6 O (4 at 2.75 and 2 at 2.76 Å) [RbO₆ octahedron]", "Rb2": "12 O (4 at 2.93, 4 at 3.20 and 4 at 3.60 Å)", "Ir": "6 O at 1.85 Å [IrO₆ octahedron]", "O1": "1 Ir at 1.85 Å and 5 Rb (1 at 2.76 and 4 at 3.20 Å)", "O2": "1 Ir at 1.85 Å and 5 Rb (1 at 2.75, 2 at 2.93 and 2 at 3.60 Å)"}, "shortest_distances_of_other_pairs_Å": {"Rb–Rb": 3.92, "Rb–Ir": 3.92}, "lowest_mixture_of_other_formulas": [{"formula": "Rb3IrO5", "space_group": "P3_121", "share_of_atoms": 0.9, "formation_energy_eV_per_atom": -1.299, "structure_is_by_analogy": true}, {"formula": "O2", "space_group": "C2/m", "share_of_atoms": 0.1, "formation_energy_eV_per_atom": -0.028, "structure_is_from": "the Materials Project"}], "energy_above_that_mixture_meV_per_atom": 90}, "structure": {"cell": {"a": 6.337, "c": 9.214}, "sites": [["Rb", "2a", 0, 0, 0], ["Rb", "4d", 0, 0.5, 0.25], ["Ir", "2b", 0, 0, 0.5], ["O", "4e", 0, 0, 0.2997], ["O", "8h", 0.2466, 0.3565, 0]], "relaxed_in": "r²SCAN", "before_relaxation": {"source": "a calculated one from the Alexandria database", "space_group": "P4/mnc", "cell": {"a": 6.434, "c": 9.374}, "sites": [["Rb", "2a", 0, 0, 0], ["Rb", "4d", 0, 0.5, 0.25], ["Ir", "2b", 0, 0, 0.5], ["O", "4e", 0, 0, 0.2993], ["O", "8h", 0.2453, 0.3601, 0]]}}, "notes_on_the_results": {"notes": ["The relaxed crystal is itself among the listed phases, one from Alexandria.", "The band gap is indirect, from Γ to M. The least direct gap lies at M."]}, "run_times": {"relaxation_and_ground_state": ["The learned potential PET-MAD, first guess at the structure, which DFT may not use (20 atoms): 17 s on 4 vCPUs (AMD EPYC).", "r²SCAN single point, 26 runs: from 15 s (20 atoms, 36 k-points, light settings) to 83 s (40 atoms, 16 k-points, spin-polarised, light settings) on 4 vCPUs (Intel Xeon), summing to 18 min.", "r²SCAN single point, 18 runs (20 atoms, spin-polarised): from 13 s (100 k-points) to 43 s (108 k-points) on 16 vCPUs (Intel Xeon), summing to 6.8 min.", "r²SCAN relaxation, 10 runs (20 atoms, 64 k-points, spin-polarised): from 10 s to 60 s (both of those: 5 steps) on 16 vCPUs, summing to 5.1 min.", "r²SCAN single point, 19 runs (spin-polarised, light settings): from 19 s to 2.3 min (both of those: 20 atoms, 36 k-points) on 16 vCPUs, summing to 18 min.", "r²SCAN single point, 4 runs (20 atoms, 36 k-points, spin-polarised, light settings): 38 to 50 s each on 4 vCPUs (Intel Xeon), summing to 2.8 min.", "r²SCAN single point with band energies, 4 runs (20 atoms, spin-polarised): from 14 s (36 k-points, bands at 12 k-points) to 33 s (100 k-points, bands at 92 k-points) on 16 vCPUs (Intel Xeon), summing to 1.8 min.", "r²SCAN+SOC single point with band energies (20 atoms, 36 k-points, bands at 12 k-points): 12 s on 16 vCPUs (AMD EPYC).", "Together these used 10 vCPU-hours."]}}